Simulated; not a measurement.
{"formula": "C9H8Br2O3", "space_group": "P2_1", "property": "Bader charges", "method": {"name": "r²SCAN+rVV10, with Bader's analysis of the density", "program": "our DFT code", "known_error": "In our tests on over 100 crystals, our DFT code's and VASP's mean charges of an element differed by 0.01 e in the median, and by about 0.3 e at most, in perchlorates, where our DFT code's match a calculation with all the electrons."}, "notes": ["Sites are numbered by element in the order of the structure's list, and are given only where an element's atoms differ by 0.05 e or more.", "A Bader charge is not an oxidation state: in a salt it's usually smaller, and in an alloy it also counts how the atoms share the space.", "Our own script averages the atoms' charges, and gives any maximum of the density on a bond between two like atoms of a non-metal or metalloid to those atoms.", "The remaining notes are on the crystal's structure and ground state.", "In a crystal of molecules, the gap in r²SCAN+rVV10 was typically 35 to 45% narrower than by G₀W₀ in our tests."], "values": {"mean_charges_e": {"C": 0.26, "H": 0.14, "O": -1.15, "Br": 0.01}, "charges_of_unlike_sites_e": {"C1": 0.53, "C2": -0.08, "C3": -0.05, "C4": -0.05, "C5": -0.06, "C6": 1.06, "C7": 0.51, "C8": 0.49, "C9": -0.02, "H1": 0.08, "H2": 0.05, "H3": 0.11, "H4": 0.62, "H5": 0.07, "H6": 0.08, "H7": 0.05, "H8": 0.03, "O1": -1.17, "O2": -1.18, "O3": -1.08, "Br1": -0.03, "Br2": 0.05}, "mean_basin_volumes_Å3": {"C": 8.5, "H": 5.6, "O": 16.0, "Br": 32.7}}, "structure": {"cell": {"a": 6.881, "b": 8.096, "c": 8.583, "beta": 98.11}, "sites": [["C", "2a", 0.0018, 0, 0.3817], ["C", "2a", 0.1645, 0.0937, 0.3262], ["C", "2a", 0.1846, 0.255, 0.305], ["C", "2a", 0.2697, 0.0949, 0.9897], ["C", "2a", 0.2842, 0.9677, 0.0923], ["C", "2a", 0.2977, 0.267, 0.0472], ["C", "2a", 0.3399, 0.0069, 0.2682], ["C", "2a", 0.3644, 0.2799, 0.2248], ["C", "2a", 0.4287, 0.8673, 0.3703], ["H", "2a", 0.0719, 0.4261, 0.7167], ["H", "2a", 0.061, 0.9098, 0.4716], ["H", "2a", 0.0853, 0.3529, 0.3255], ["H", "2a", 0.2513, 0.6155, 0.6302], ["H", "2a", 0.3251, 0.7659, 0.3739], ["H", "2a", 0.4485, 0.3929, 0.2513], ["H", "2a", 0.4397, 0.3208, 0.6723], ["H", "2a", 0.4686, 0.9154, 0.4891], ["O", "2a", 0.1329, 0.6043, 0.555], ["O", "2a", 0.2613, 0.3876, 0.9639], ["O", "2a", 0.4815, 0.1388, 0.2727], ["Br", "2a", 0.1981, 0.0732, 0.7706], ["Br", "2a", 0.2397, 0.7478, 0.0316]], "relaxed_in": "r²SCAN+rVV10", "starting_structure": "a measured one from the Crystallography Open Database"}, "ground_state": {"method": "r²SCAN+rVV10", "program": "our DFT code", "energy_above_hull_meV_per_atom": 345, "magnetic_order": "none"}, "run_times": {"this_property": ["Our DFT code, r²SCAN+rVV10 single point with Bader charges (44 atoms, 90 k-points): 37 s on 16 vCPUs (AMD EPYC)."]}}